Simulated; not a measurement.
{"formula": "Cu4TiTe4", "space_group": "I-42m", "property": "band gap", "method": {"name": "HSE06, without phonons or spin–orbit coupling, but for the values that name the coupling", "program": "dft", "known_error": "In our tests on nine compounds of Cu with an early transition metal, HSE06 was usually too wide, by 0.3 eV on average, and in two such oxides of Ag it was within 0.25."}, "notes": ["HSE06's band edges were sought on its k-mesh, at points where the ground state's bands lie at or near their edges, and where its own levels pointed to a narrower gap. So a place that symmetry doesn't fix is usually taken from those bands, and is only rough.", "The change that spin–orbit coupling makes to the gap is from HSE06 made self-consistent with it.", "Coordinates of k are in the reciprocal axes of the conventional cell."], "structure": {"cell": {"a": 5.959, "c": 12.052}, "sites": [["Cu", "4c", 0, 0.5, 0], ["Cu", "4e", 0, 0, 0.2367], ["Ti", "2a", 0, 0, 0], ["Te", "8i", 0.2426, 0.2426, 0.3745]], "relaxed_in": "r²SCAN", "starting_structure": "a calculated one, made by putting other elements into a structure from the Materials Project or the Crystallography Open Database and relaxing it with the learned potential PET-OMat"}, "values": {"band_gap_eV": 1.57, "gap_type": "indirect", "valence_top_at": "near k = (0.45, 0.45, 0)", "conduction_bottom_at": "near k = (0.17, 0.17, 1)", "least_direct_gap_eV": 1.84, "least_direct_gap_at": "near k = (0.45, 0.45, 0)", "band_gap_with_spin_orbit_eV": 1.44, "least_direct_gap_with_spin_orbit_eV": 1.73}, "ground_state": {"method": "r²SCAN", "program": "dft", "energy_above_hull_meV_per_atom": 0, "band_gap_eV": 1.08, "band_gap_with_spin_orbit_eV": 1.01, "magnetic_order": "none"}, "run_times": {"this_property": ["HSE06 single point with band energies, 2 runs (9 atoms): 23 s (16 k-points, bands at 3 k-points) and 82 s (75 k-points, bands at 10 k-points) on 16 vCPUs (AMD EPYC).", "HSE06+SOC single point with band energies (9 atoms, 16 k-points, bands at 3 k-points): 3.2 min on 16 vCPUs (AMD EPYC).", "Together these used 79 vCPU-minutes."]}}